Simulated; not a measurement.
{"formula": "Ba2SiSe2S2", "space_group": "P2_1/m", "property": "dielectric response", "method": {"name": "r²SCAN perturbation theory for the field, and r²SCAN+rVV10 finite displacements for the vibrations, at 0 K", "program": "dft", "known_error": "In our tests against measurements, in r²SCAN, electronic permittivities of main-group and closed-shell compounds were typically 4% too high (65 crystals), and static ones under 20 were 4% off (85, mostly measured at room temperature)."}, "notes": ["The indices and the reflectance, at normal incidence, hold well below the gap and above the vibrations, and the polarisability is by Clausius and Mossotti's relation. A single permittivity is a mean over directions, and the single index and the reflectance follow from the mean electronic permittivity. The principal indices are listed lowest first, and the birefringence is their spread.", "Tensors have x along a and y in the plane of a and b, and a Born tensor is that of the atom at its site's listed position, with a row for each direction of the field. An element's sites are numbered in the structure's order.", "The listed frequencies are harmonic, at Γ and transverse, with each degenerate set given once. Stability away from Γ wasn't calculated.", "The remaining notes are on the crystal's structure and ground state.", "The gap in r²SCAN+rVV10 is typically 20 to 30% too narrow, by our tests."], "values": {"static_permittivity": 10.5, "electronic_permittivity": 4.81, "ionic_permittivity": 5.72, "refractive_index": 2.19, "principal_refractive_indices": [2.173, 2.183, 2.223], "birefringence": 0.05, "reflectance_below_the_gap": 0.14, "electronic_polarisability_Å3_per_formula_unit": 26.5, "static_permittivity_tensor": [[9.8, 0, 0.2], [0, 11.7, 0], [0.2, 0, 10.1]], "electronic_permittivity_tensor": [[4.79, 0, -0.1], [0, 4.76, 0], [-0.1, 0, 4.87]], "born_charges_e": [{"site": "Ba1", "mean": 2.5, "tensor": [[2.77, 0, -0.22], [0, 2.54, 0], [-0.04, 0, 2.19]]}, {"site": "Ba2", "mean": 2.84, "tensor": [[2.53, 0, 0.1], [0, 2.74, 0], [-0.12, 0, 3.25]]}, {"site": "Si", "mean": 2.43, "tensor": [[2.45, 0, -0.24], [0, 2.22, 0], [-0.21, 0, 2.62]]}, {"site": "Se1", "mean": -1.99, "tensor": [[-2.42, 0, 0.65], [0, -1.6, 0], [0.72, 0, -1.95]]}, {"site": "Se2", "mean": -1.92, "tensor": [[-1.72, 0, -0.24], [0, -1.55, 0], [-0.36, 0, -2.47]]}, {"site": "S", "mean": -1.93, "tensor": [[-1.8, -0.15, -0.03], [-0.1, -2.18, -0.1], [0, -0.06, -1.82]]}], "infrared_active_frequencies_cm-1": [60, 67, 71, 84, 90, 107, 118, 124, 143, 145, 183, 198, 219, 240, 312, 427, 512, 528], "permittivity_that_each_adds": [0.13, 0.41, 1.52, 0.02, 0.23, 1.07, 0.79, 0.29, 0.07, 0.42, 0.01, 0.09, 0.17, 0.05, 0.06, 0.2, 0.1, 0.11], "other_optical_frequencies_cm-1": [53, 66, 72, 73, 74, 85, 87, 93, 106, 108, 121, 138, 139, 194, 198, 228, 235, 313, 422, 506, 528], "highest_polar_longitudinal_frequency_cm-1": 547}, "structure": {"cell": {"a": 6.851, "b": 6.801, "c": 9.001, "beta": 108.96}, "sites": [["Ba", "2e", 0.208, 0.25, 0.0418], ["Ba", "2e", 0.2745, 0.25, 0.5724], ["Si", "2e", 0.8013, 0.25, 0.2127], ["Se", "2e", 0.5938, 0.25, 0.3654], ["Se", "2e", 0.6426, 0.25, 0.9467], ["S", "4f", 0.0025, 0.502, 0.7304]], "relaxed_in": "r²SCAN+rVV10", "starting_structure": "a calculated one from the Open Quantum Materials Database"}, "ground_state": {"method": "r²SCAN+rVV10", "program": "dft", "energy_above_hull_meV_per_atom": 0, "magnetic_order": "none"}, "notes_on_the_results": {"notes": ["Of the 5.72 that the ions add to the mean permittivity, 1.52 comes from the vibration at 71 cm⁻¹ (kinetic energy 50% Se and 40% Ba), 1.07 from that at 107 cm⁻¹ (65% Ba and 31% Se) and 0.79 from that at 118 cm⁻¹ (43% Se and 43% Ba). The lowest vibration that adds 0.1 or more is at 60 cm⁻¹ (76% Ba and 23% Se), and adds 0.13. The polar vibrations' mean frequency, weighted by what each adds and taken over inverse squares, is 93 cm⁻¹.", "The lowest optical vibration's kinetic energy is 68% Ba and 23% Se, and the highest one's 62% Si and 38% S.", "The structure's symmetry forbids piezoelectricity."]}, "run_times": {"this_property": ["r²SCAN+rVV10 finite-difference Γ-point phonons with their ground state (14 atoms, 24 k-points): 90 s on 16 vCPUs (AMD EPYC).", "r²SCAN DFPT permittivity and Born charges with their ground state (14 atoms, 24 k-points, further k-points of its own for the field's response): 25 s on 16 vCPUs (AMD EPYC).", "Together these used 31 vCPU-minutes."]}}